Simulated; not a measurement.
{"formula": "C10H12FeN6O2PdS4", "space_group": "P-1", "property": "lattice thermal conductivity", "of": {"temperature_K": 600}, "method": {"name": "the phonons' Boltzmann equation with three-phonon, four-phonon and isotope scattering but none by spins, and wave-like tunnelling between branches, on forces from r²SCAN+rVV10", "program": "The DFT code, phono3py 4.13 and FourPhonon 1.3, with our own scripts for the force constants", "known_error": "In our tests near 300 K, some in PBEsol, crystals that were too anharmonic for this method or had imaginary modes came out at 0.3 to 4 times the measured value."}, "notes": ["The forces are those of the antiferromagnetic state that was calculated, at 0 K. Heat that the spins carry is left out, and so is their scattering of phonons. That scattering would lower the lattice's part, above all where the spins are disordered. In our test at 300 K, MnF₂, MnO and MnTe, and NiO and Fe₂O₃ with a U, came out at 0.7 to 1.4 times their measured conductivities, but Cr₂O₃ at 3.4 times.", "An element's sites are numbered in the order in which the structure lists them.", "Wavevectors q are in the reciprocal axes of the conventional cell.", "The remaining notes are on the crystal's structure and ground state.", "Without a U, the gap in r²SCAN+rVV10 of a compound with moments on an open d shell can be several times too narrow.", "r²SCAN+rVV10 can choose the wrong magnetic order, or give one to a crystal that really has none."], "caution": "Some of these results are doubtful; see the notes after them.", "values": {"conductivity_W_per_m_K": null}, "structure": {"cell": {"a": 7.306, "b": 7.803, "c": 8.214, "alpha": 90.89, "beta": 92.73, "gamma": 69.87}, "sites": [["Fe", "1a", 0, 0, 0], ["Pd", "1h", 0.5, 0.5, 0.5], ["C", "2i", 0.0147, 0.4263, 0.3509], ["C", "2i", 0.0167, 0.3245, 0.4888], ["C", "2i", 0.2853, 0.8932, 0.3241], ["C", "2i", 0.3004, 0.1841, 0.9176], ["C", "2i", 0.3597, 0.6885, 0.8396], ["O", "2i", 0.0967, 0.2095, 0.921], ["N", "2i", 0.0023, 0.3982, 0.6373], ["N", "2i", 0.1868, 0.9537, 0.2075], ["N", "2i", 0.2233, 0.8064, 0.884], ["H", "2i", 0.0267, 0.366, 0.2301], ["H", "2i", 0.0362, 0.2739, 0.8173], ["H", "2i", 0.0296, 0.1822, 0.4793], ["H", "2i", 0.3191, 0.314, 0.8929], ["H", "2i", 0.3664, 0.1345, 0.0369], ["H", "2i", 0.3701, 0.0851, 0.824], ["S", "2i", 0.4175, 0.8179, 0.4919], ["S", "2i", 0.4465, 0.4784, 0.2166]], "relaxed_in": "r²SCAN+rVV10", "starting_structure": "a measured one from the Crystallography Open Database"}, "ground_state": {"method": "r²SCAN+rVV10", "program": "dft", "energy_above_hull_meV_per_atom": 281, "magnetic_order": "antiferromagnetic", "kind_of_order_is_decided_in_this_method": false}, "notes_on_the_results": {"notes": ["The conductivity isn't settled, since at 600 K the calculated widths of its phonons are on average 63.4% of their frequencies, counting none as over 100%, and we trust this perturbation theory only up to 8%. Without four-phonon scattering, whose calculated rates are unsure once they are so high, the mean width would be 8.2%. The fitted force constants give no imaginary phonon.", "Much of the heat would pass by tunnelling between modes, which this method overestimates in a crystal of weakly bound layers, chains or molecules. The solution itself came to 3.59 W/(m K), as a mean over directions. That and the figures below may be far off, and count as no values. In our tests, crystals that were too anharmonic mostly came out at 0.4 to 0.9 times their measured conductivities, but CuI at 4 times. The force constants were fitted to the forces in 70 randomly displaced supercells, with Born charges found by perturbation theory with PBEsol+U, on the crystal as relaxed in that, with a U of 3.5 eV on Fe.", "By direction, the solution came to 1.57 W/(m K) along a, 4.00 along b and 4.81 along c, and its principal values are 1.56, 4.12 and 5.09. The lowest lies 3° from a. The lowest isn't settled, since much of it is tunnelling between modes, which this method overestimates across weakly bound layers or chains.", "The heat capacity is 2.34 MJ/(m³ K). In displacements as large as classical thermal motion's, the cubic forces are 22% of the harmonic ones. The strongest bonds set that figure, which says little of a loosely held atom. Over all the modes, most of which carry little heat, the phonons' widths are on average 63.4% of their frequencies, and would be 8.2% without four-phonon scattering. Four-phonon collisions make 81% of the scattering of those that carry the heat.", "Half of the heat is carried by phonons below 32 cm⁻¹, and nine tenths below 262, in a spectrum that reaches 3182 and whose widest gap runs from 2152 to 3009. Half is carried by free paths of over 0.23 nm, in modes that hold 0.60% of the heat capacity. Half is carried by phonons that are faster than 1.5 km/s, and half by those that live longer than 0.14 ps. These medians follow whichever modes still carry the heat, so more scattering can raise them.", "By frequency, in steps of 50 cm⁻¹ from zero, the shares of the heat are 62, 16, 6, 2, 3 and 8%, with 4% above 300. By branch, counted from the lowest at each wavevector, the first 6 carry 27, 24, 9, 2, 3 and 2%, and the other 102 together 32%.", "These are the 8 modes with the largest shares of the heat on this mesh of 125 wavevectors, each with its number of equivalent wavevectors, its frequency, speed and lifetime, and their joint share: branch 1 at q = (1/5, 1/5, 1/5), ×2, 20 cm⁻¹, 2.6 km/s, 0.63 ps, 5.7%; branch 2 at q = (1/5, 0, 0), ×2, 18 cm⁻¹, 2.2 km/s, 0.53 ps, 4.5%; branch 2 at q = (0, 0, 1/5), ×2, 22 cm⁻¹, 3.5 km/s, 0.25 ps, 4.4%; branch 1 at q = (1/5, 1/5, 0), ×2, 14 cm⁻¹, 2.9 km/s, 0.29 ps, 4.2%; branch 3 at q = (1/5, 0, 0), ×2, 31 cm⁻¹, 3.0 km/s, 0.22 ps, 3.3%; branch 1 at q = (1/5, 0, −1/5), ×2, 21 cm⁻¹, 1.5 km/s, 0.91 ps, 3.1%; branch 1 at q = (0, 1/5, 1/5), ×2, 17 cm⁻¹, 1.4 km/s, 1.1 ps, 3.1%; branch 2 at q = (0, 1/5, 0), ×2, 26 cm⁻¹, 2.8 km/s, 0.21 ps, 2.7%. The modes nearest Γ also stand for the longer waves that the mesh misses, so their shares, and those of the lowest frequencies, depend on the mesh. The four-phonon rates are sampled at random, so the lifetime and share of a mode that is scattered mostly that way can be far off.", "It would be 5% higher without four-phonon scattering, the same with one isotope of each element, and the same by relaxation times, which treat every collision as resisting the flow. Tunnelling between modes gives 100% of it, or 3.6 W/(m K), which is left out of the shares of the heat above. In grains of 100 nm, whose walls scatter every phonon, it is 3.59 W/(m K), or 100% as much. That includes 3.6 W/(m K) of tunnelling, which was calculated again with the walls' scattering added to the modes' widths. Of the heat in those grains, tunnelling aside, half is carried below 32 cm⁻¹ and nine tenths below 262, and the lowest three branches carry 60%. Tunnelling isn't calculated again for the mean values without four-phonon scattering and with one isotope of each element, but is held at 3.6 W/(m K).", "By the fitted force constants, the lowest optical mode at Γ is 51 cm⁻¹, with 36% of its kinetic energy on C (15% on C2 and 11% on C1), 31% on S (18% on S1 and 13% on S2), 17% on N (10% on N1) and 10% on H; and the lowest mode of the waves that double the cell, at q = (0, 0, 1/2), is 12 cm⁻¹, moving the atoms mostly along a, with 22% of its kinetic energy on C, 22% on S (14% on S2), 22% on N, 20% on Fe and 11% on O. Under 40 cm⁻¹ the fit can be off by tens of cm⁻¹, and can hide a weak instability. A mode can be low because its atoms are heavy, so these shares needn't show which atom is held most loosely.", "At 600 K its phonons are strongly damped. Heat then also shifts their frequencies, which is left out, and can change the value by a third or more. The widths and the four-phonon share may be too high, and the conductivity too low, since the crystal has stiff bonds, with phonons up to 3182 cm⁻¹, and where such bonds swing, as in a molecular ion, this method can overstate four-phonon scattering. Hydrogen's zero-point motion is large, and its effect on the force constants is left out. In our test, r²SCAN gave LiH 1.5 times its measured conductivity, and NaH 3 times a pressed pellet's.", "In its harmonic spectrum, by frozen waves, a mode at Γ or on the zone's boundary is too soft, beside the calculation's noise, to be sure of its frequency or that it's real.", "The remaining notes are on the crystal's structure and ground state.", "Its volume ends 5% smaller than in the measured structure from which it began. The calculation leaves out thermal and zero-point expansion.", "With one of its ions in another spin state, the crystal lies about as low, and the real one may be in that state."]}, "run_times": {"this_property": ["Drawing of randomly displaced supercells: 14 s on 4 vCPUs (AMD EPYC).", "r²SCAN+rVV10 single point, 72 runs (spin-polarised): from 90 s (216 atoms, 12 k-points) to 29 min (360 atoms, 12 k-points) on 16 vCPUs, summing to 9.6 h.", "r²SCAN+rVV10 single point, 2 runs (360 atoms, 18 k-points, spin-polarised): 11 to 18 min each on 32 vCPUs (Intel Xeon).", "PBEsol+U single point, 2 runs (72 atoms, 12 k-points, spin-polarised): 16 s each on 16 vCPUs (AMD EPYC).", "PBEsol+U search for the lowest filling of the orbitals (72 atoms, 4 k-points, spin-polarised, light settings): 16 s on 16 vCPUs (AMD EPYC).", "PBEsol+U relaxation, 3 runs (72 atoms, spin-polarised): from 19 s (12 k-points, 2 steps) to 1.7 min (12 k-points, 18 steps) on 16 vCPUs (AMD EPYC), summing to 2.8 min.", "PBEsol+U single point with band energies, 2 runs (72 atoms, 45 k-points, spin-polarised): 48 s (bands at 29 k-points) and 87 s (bands at 78 k-points) on 16 vCPUs (AMD EPYC).", "PBEsol+U DFPT permittivity and Born charges with their ground state (72 atoms, 32 k-points, further k-points of its own for the field's response, spin-polarised): 15 min on 16 vCPUs (Intel Xeon).", "phono3py and FourPhonon, phonon Boltzmann transport with three-phonon scattering and randomly sampled four-phonon processes, after a fit of force constants to given forces (36 atoms, 125 three-phonon q-points): 35 min on 32 vCPUs (AMD EPYC).", "Together these used 193 vCPU-hours."]}}